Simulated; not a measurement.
{"title": "Electromigration: the electrons' wind on Al as it jumps into a vacancy of Zr4Al3", "method": "Plane-wave PAW DFT, at 570 eV with a Fermi–Dirac smearing of 0.1 eV and no spin–orbit coupling, in a cell of 189 sites at the cold lattice. r²SCAN relaxed this named jump's ends, from shaken starts, and its path, by a nudged elastic band of five images that also tried three routes to the side, and searched its start and top for lower electronic states. Other routes through the crystal weren't searched here. On a spline through that band, and with no further relaxation, 9 images (half of them by symmetry) gave self-consistent Hamiltonians on 3×3×3 k-points, which the program projected on s, p and d orbitals on 2×2×2. The highest energy is that of a parabola through the top three. The wind is from our own script, and not from that program. It sets each Hamiltonian into the infinite crystal, solves for the scattered waves at the Fermi level (broadened by 0.06 eV) to all orders, fills them as a current would with one relaxation time for all, and sums their work on the atom and its yielding neighbours. Between images it interpolates the Hamiltonians by a cubic, and takes more points of that wherever the force peaks. PBEsol, RPBE and LAK take the same path, scaled to each one's own volume of the crystal, and start from the same spin state. This is a jump in the bulk, whereas atoms in a thin line mostly move along its boundaries and faces. LAK's energies aren't given.", "our tests": "From cells of 64 sites to ones of 108 or 125, r²SCAN's K changed by 1 to 11% for the own atoms of Al, Cu and Mo, by 9 µΩ·cm (over half of a value near zero) for Rh's, and by 40% for Ni in NiAl. From about 100 sites to twice as many, it changed by 7% for that jump and by 4% for one of Al in CuAl2. Twice as many images changed it by 2% or less for Mn in Cu and Nb in Al3Nb, by 3 and 12 µΩ·cm (17% and nearly all, of values near zero) for Ir in IrAl and Rh in RhSi, and by 6 to 48% for Co in Cu, Rh, Ir, W and Co2Si, whose electronic state seems to switch on the way. A band of 11 images changed it by at most 5% in five crooked jumps, and twice the broadening raised Mo's by 11%. On unrelaxed jumps in PBEsol, a rough second route through the program's own linear response gave the force at the top within about 15% in Cu and Al and 35% in Mo. The single relaxation time is untested, and matters most where electrons and holes nearly cancel.", "lab check": "This method missed its lab check. Against 14 firmly measured effective charges times resistivities, nearly all in noble or simple metals, the main method had the wrong sign in 1 (sodium, whose cold cell distorted), and erred by a factor of 1.7 on average, with a wrong sign counted as tenfold. Against 14 less certain ones it had the wrong sign in 4, and the factor was 3.3. In transition metals its sign was wrong in 3 of 4. Most measurements include the direct force, and laboratories differ severalfold. We found none for Ru, Mo, Rh, Ir, W or a compound.", "host": {"formula": "Zr4Al3", "structure": "space group P6/mmm", "space group": "P6/mmm (191)", "a, b and c in r²SCAN, Å": [5.442, 5.442, 5.384]}, "jump": {"sites": "from the Al site to another", "length, Å": 2.72, "in units of a, b and c": [0.5, 0.5, 0.0], "its path, in r²SCAN": "With its copies this jump leads only within layers."}, "result": {"about": "K is the current's work over the whole jump, divided by the jump's length, the charge e and the current density. It's negative where the atom is pushed along the electrons' flow, towards the anode, and K over the metal's resistivity is the wind's part of this jump's effective charge Z*. The field's direct force isn't in it. An element's measured Z* combines all the jumps that carry it through the crystal, and a solute's also has the flow of vacancies around it.", "the wind's coefficient K, in µΩ·cm, for a current along the jump": {"r²SCAN": 29, "PBEsol": 24, "RPBE": 24, "LAK": 32}, "K with the Fermi level 0.05 eV lower and higher, in r²SCAN": [37, 22], "direction": "As calculated, with the current along the jump, the wind pushes it against the electrons' flow in each method, and their range is 29% of their mean. K's real sign may be the opposite, since this method often had the wrong sign against the few, uncertain measurements in transition metals.", "the size of its mean force at 10 MA/cm², in r²SCAN, eV/µm": 0.029, "the highest energy over the start, with no current, eV": {"r²SCAN": 1.21, "PBEsol": 1.04, "RPBE": 1.03}, "rates": {"about": "The common logarithm of (kT/h) exp(−E/kT), per second, for this jump once the vacancy is there, with the highest energy as E. The prefactor is assumed, so it may be a power of ten or two off. In our tests, larger cells changed such barriers by up to 7%, or by up to about 2.5 powers of ten at 105 °C.", "105 °C": {"r²SCAN": -3.2, "PBEsol": -1.0, "RPBE": -0.8}, "400 °C": {"r²SCAN": 4.1, "PBEsol": 5.4, "RPBE": 5.4}}}, "along the path, in r²SCAN": {"the atom's progress along the jump at each image, Å": [0.06, 0.35, 0.68, 1.02, 1.36, 1.7, 2.04, 2.37, 2.66], "energy at each image, eV": [0.0, 0.17, 0.6, 1.04, 1.21, 1.04, 0.6, 0.17, 0.0], "K in each stretch between images, µΩ·cm": [41, 54, 33, -3, -3, 33, 54, 41], "its nearest atoms in r²SCAN, Å": {"at the start": ["1 Al at 2.70", "1 Al at 2.74", "1 Al at 2.75", "1 Zr at 3.04", "1 Zr at 3.05", "1 Zr at 3.08", "1 Zr at 3.09", "2 Zr at 3.10", "1 Zr at 3.12", "1 Zr at 3.13"], "at the top": ["1 Al at 2.51", "2 Zr at 2.83", "2 Zr at 2.93"]}, "the whole defect's resistivity, µΩ·cm per at.%": {"by our script, with Ziman's formula, along the jump": {"at the start": 28.1, "at the middle image": 36.6}, "at the start, as a mean over directions": {"by that formula": 20.1, "by the program's own solver, in r²SCAN": 17.1}}}, "series": ["The electrons' wind on the host atoms in conductors for wiring"], "structures, in r²SCAN": {"crystal": {"primitive vectors, Å": [[0.0, 0.0, 5.3837], [5.4418, 0.0, 0.0], [-2.7209, 4.7128, 0.0]], "atoms, Å": ["Zr 0 0 1.4023", "Zr 0 0 3.9815", "Zr 0 3.1418 2.6919", "Zr 2.7209 1.5709 2.6919", "Al -1.3605 2.3564 0", "Al 2.7209 0 0", "Al 1.3605 2.3564 0"], "supercell, in primitive vectors": [[3, 0, 0], [0, 3, 0], [0, 0, 3]]}, "the jump's two sites, Å": [[-1.3605, 2.3564, 0.0], [0.0, 4.7128, 0.0]], "the atom and its nearest at the start, from its first site": ["Al 0.011 0.06 0", "Al 2.709 0.06 0", "Al -2.728 -0.01 0", "Al -1.349 -2.335 0", "Zr -1.42 2.356 -1.396", "Zr -1.421 2.356 1.396", "Zr 1.36 -2.338 1.396", "Zr 1.361 -2.338 -1.396", "Zr 1.358 0.77 2.7", "Zr 1.359 0.77 -2.701", "Zr -1.353 -0.774 -2.684", "Zr -1.353 -0.774 2.685", "Al 0.011 4.653 0", "Al -4.09 2.356 0", "Al 4.07 -2.334 0", "Al 0.001 -4.702 0", "Zr -1.364 2.356 3.972", "Zr -1.365 2.357 -3.972", "Zr 1.36 -2.341 -3.978", "Zr 1.361 -2.341 3.978"], "the atom and its nearest at the top, from its first site": ["Al 0.615 1.217 0", "Al 2.791 -0.04 0.001", "Zr -1.497 2.435 -1.437", "Zr -1.497 2.436 1.437", "Zr 1.389 0.768 2.786", "Zr 1.389 0.768 -2.786", "Al -0.005 4.635 0", "Al -2.656 0.044 0", "Zr 1.336 3.899 2.688", "Zr -1.347 -0.749 2.688", "Zr 1.336 3.899 -2.687", "Zr -1.347 -0.749 -2.687", "Zr 1.381 -2.346 1.397", "Zr 4.084 2.333 1.397", "Zr 4.084 2.333 -1.397", "Zr 1.383 -2.347 -1.397", "Al 2.697 4.647 0", "Al -1.316 -2.303 0", "Zr -1.371 2.362 4.005", "Zr -1.371 2.363 -4.006"]}, "run_times": ["r²SCAN relaxation of the perfect crystal (7 atoms): 14 s on 8 vCPUs (AMD EPYC).", "r²SCAN relaxations and nudged elastic band in the DFT code, in which at least one calculation stopped for want of memory (188 atoms): 4,432 s on 16 vCPUs (AMD EPYC).", "r²SCAN relaxations and nudged elastic band in the DFT code (188 atoms): 1,130 s on one H100.", "r²SCAN single points along a jump, with their models in local orbitals, in the DFT code (188 atoms): 6,733 s on 32 vCPUs (Intel Xeon).", "PBEsol stresses of the perfect crystal, for its volume, in the DFT code (7 atoms): 42 s on 8 vCPUs (AMD EPYC).", "PBEsol single points along a jump, with their models in local orbitals, in the DFT code (188 atoms): 4,507 s on 32 vCPUs (Intel Xeon).", "RPBE stresses of the perfect crystal, for its volume, in the DFT code (7 atoms): 43 s on 8 vCPUs (AMD EPYC).", "RPBE single points along a jump, with their models in local orbitals, in the DFT code (188 atoms): 4,171 s on 32 vCPUs (Intel Xeon).", "LAK stresses of the perfect crystal, for its volume, in the DFT code (7 atoms): 40 s on 8 vCPUs (AMD EPYC).", "LAK single points along a jump, with their models in local orbitals, in the DFT code (188 atoms): 6,553 s on 32 vCPUs (Intel Xeon).", "r²SCAN residual resistivity in the DFT code (188 atoms): 982 s on 16 vCPUs (Intel Xeon 6975P-C)."]}